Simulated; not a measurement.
{"what": "The least recoil energy that knocks OH off a surface, as in sputtering and in the ion step of plasma atomic layer etching", "surface": "a rearranged form of bare monoclinic HfO₂(001), then modified (added HCl: 1 in the cell, or 0.9 per nm²)", "kick": "It's given to the group OH, led by its O, along the outward normal. All its atoms get the same velocity, whereas a real collision usually hits one. Of a recoil of the O alone, only 94% would be the motion of the group as a whole, so its threshold could be quite different.", "series": "Other records change the material, its ending, the modifier, its coverage, the kicked atoms or the angle.", "method": "Born–Oppenheimer molecular dynamics in plane-wave PAW DFT, with r²SCAN in VASP, a cutoff of 400 eV and no dipole correction. It has Γ alone, Gaussian smearing of 0.08 eV, whose free energy it follows, and the PAW files Cl, H, Hf_pv and O.", "search": "The kicked atoms are given one common velocity, and the rest start still, at 0 K. Velocity Verlet moves them on VASP's forces, with no thermostat and a time step that keeps each move under about 0.1 Å. As bonds stretch, the electrons are solved again from spin-polarised starts, and a lower state is taken. A trial near the threshold then goes back to about where that state became the lower. The energy that it still gains is added to the outward motion of the kicked atoms and their ligands. A trial ends once the leading atom has turned back, or has come clear, with whatever it carries, by 2.5 Å more than the covalent radii's sum and at least 4 Å, or by 0.8 Å less once it's over the whole slab and pulled by under 0.2 eV/Å. One that does neither in 1.6 ps or 700 steps, or that nears the slab's next image, counts as not leaving. One that is clear counts as leaving if it has energy to spare. That is its kinetic energy along the normal, less the binding that remains and the numerical drift of the total energy, of which a hot molecule, or one with atoms that weren't kicked, is charged only its rise's share. The binding comes from the slab and the fragment calculated apart, each neutral and as it stands. Kicks are tried until one that takes it off and one that doesn't lie within 6%. That assumes that a stronger kick never does less, which can fail where the atom runs into others or can take them with it. Where that seemed likely, a weaker kick was tried too.", "limits": "This is one site and one direction, and counts only the first flight. What leaves is taken to be neutral, and the electrons stay in their lowest state that was found. Their total spin is free to change, which a real flight may be too quick for, and would then cost more. There are no vibrations, which would spread the threshold, and no spin–orbit coupling, which would lower it for a heavy open-shell atom. It isn't the ion energy at which sputtering begins, since an ion passes on only part of its energy, and that has to be turned outwards.", "check_against_measurements": "Three thresholds in r²SCAN were checked against electron-beam damage. A threshold's largest part is the energy to free an atom, which was checked by 24 elements' cohesive energies, without zero-point or spin–orbit terms. In r²SCAN those are a mean of 0.36 eV (6%) off, and the differences between elements 0.51 eV (25%), of which 94% have the right sign. The three thresholds meet the marks that were set beforehand, and those differences miss theirs, of 20%. Neither check has a surface of this sort, so it's unchecked.", "slab": "Hf₃₂ClHO₆₄, over 106 Å². The slab was cut from the bulk crystal, with 4 trilayers, of which the lowest is held. Its back is bare and relaxed. All that, and any count in its name, describes the surface as it was first made. A further search with nothing added, on learned potentials and then in DFT, found a rearranged form, which is the start here. Its energy against the first, in eV a cell, is -0.35 in r²SCAN+rVV10, -0.07 in RPBE and -0.15 in rev-vdW-DF2. Back bonds broken: 2 Hf–O. New ones: 2 Hf–O. A real surface needn't have this form. The modified layer is the lowest, in r²SCAN+rVV10 in our DFT code, of those that learned potentials proposed after 4,850 trial structures. A plasma leaves a layer that is less ordered, and often thicker. Its lattice is r²SCAN+rVV10's, from our DFT code. Its free atoms were relaxed in r²SCAN in VASP, to a largest force of 0.03 eV/Å.", "threshold_in_r²SCAN": {"eV": 7.51, "between_eV": [7.247, 7.646], "found": "where the spare energy vanishes, by interpolation", "the_O_leaves_just_above_it_as": "OH", "ratio_to_the_frozen_removal_energy": 1.19}, "the_kicked_atoms": {"about": "In r²SCAN, before the kick. Bonds are judged by distance, up to 1.25 times the covalent radii's sum, but none is counted between a compound's cations, and only one for an H on a non-metal. Bader's charges scatter by about 0.1 e between like atoms.", "kicked_mass_Da": 17.0, "depth_of_the_O_under_the_highest_atom_Å": 0.94, "bonds_to_the_rest_Å": {"O–Hf": [2.09, 2.23]}, "bonds_within_the_group_Å": {"O–H": [0.96]}, "Bader_charges_e": {"the_kicked_O": -1.35, "the_whole_group": -0.67, "mean_of_the_atoms_that_hold_it": {"Hf": 2.58}}, "the_slab's_gap_on_these_k_points_eV": 4.29}, "frozen_removal_energy": {"about": "The energy to take the kicked atoms far away with every atom frozen, theirs and the slab's, as single points on the r²SCAN structure. The slab and the free atoms are each neutral, and each the lowest that a few starting spins led to. The other methods start from r²SCAN's electronic states, and only rVV10 has long-range dispersion. Nothing relaxes, so it's more than a desorption energy.", "eV": {"r²SCAN": 6.33, "r²SCAN+rVV10": 6.43, "PBEsol": 6.58, "RPBE": 5.74, "HSE06": 6.21}, "the_methods": "agree that it costs energy", "spread_eV": 0.83, "spread_%_of_r²SCAN's": 13.2, "moments_in_r²SCAN_μB": {"free OH": 1, "the slab that is left": 1.0}}, "trials_in_r²SCAN": [{"kick_eV": 7.247, "outcome": "OH comes clear, but would fall back", "after_fs": 89, "steps_calculated": 69, "highest_rise_of_the_group's_centre_Å": 3.48, "binding_that_remains_eV": 0.36, "spare_eV": -0.31, "gained_by_changes_of_spin_state_eV": 0.03, "drift_of_the_total_energy_%_of_the_kick": 3.0}, {"kick_eV": 7.646, "outcome": "OH leaves", "after_fs": 85, "steps_calculated": 68, "highest_rise_of_the_group's_centre_Å": 3.83, "kinetic_energy_along_the_normal_eV": 0.64, "binding_that_remains_eV": 0.36, "spare_eV": 0.15, "gained_by_changes_of_spin_state_eV": 0.03, "drift_of_the_total_energy_%_of_the_kick": 1.6}, {"kick_eV": 9.163, "outcome": "OH leaves", "after_fs": 50, "steps_calculated": 42, "highest_rise_of_the_group's_centre_Å": 3.36, "kinetic_energy_along_the_normal_eV": 2.33, "binding_that_remains_eV": 0.18, "spare_eV": 2.04, "gained_by_changes_of_spin_state_eV": 0.02, "drift_of_the_total_energy_%_of_the_kick": 1.2}], "the_slowest_flight_that_left": {"about": "In r²SCAN, after the kick of 7.646 eV. The rise, the kinetic energy and the pull are along the normal, for the centre of mass of the kicked atoms with any ligands that hung on them, less any that have broken away. Their moment is that within the PAW spheres, which hold only part of it.", "columns": ["fs", "rise_Å", "kinetic_energy_eV", "the_cell's_potential_energy_eV", "pull_back_eV_per_Å", "moment_μB"], "rows": [[5.94, 0.54, 6.39, 1.27, 3.79, 0.0], [12.77, 1.07, 4.31, 3.21, 3.74, 0.0], [21.07, 1.58, 2.67, 4.41, 2.67, 0.0], [30.07, 2.02, 1.68, 5.18, 1.83, 0.0], [43.57, 2.55, 1.14, 5.97, 0.57, 0.5], [57.02, 3.01, 0.93, 6.14, 0.43, 0.54], [73.22, 3.5, 0.73, 6.29, 0.37, 0.53]], "hardest_pull_eV_per_Å": 4.04, "at_a_rise_of_Å": 0.71, "as_OH_comes_clear": {"angle_from_the_normal_deg": 28, "kinetic_energy_of_its_sideways_motion_eV": 0.18, "kinetic_energy_of_its_rotation_and_vibration_eV": 0.12, "kinetic_energy_of_the_slab_eV": 0.36, "largest_move_of_an_atom_of_the_slab_Å": 0.54}}, "tests_of_the_method": {"The frozen removal energy in r²SCAN on a shifted 2×2 mesh": {"eV": 6.36, "difference_eV": 0.03, "difference_%": 0.4}}, "structure": {"about": "In Å, with atoms counted from 0.", "cell": [[10.179, 0.0, 0.0], [0.0, 10.368, 0.0], [0.0, 0.0, 25.1]], "symbols": ["O", "O", "O", "O", "O", "O", "O", "O", "Hf", "Hf", "Hf", "Hf", "Hf", "Hf", "Hf", "Hf", "O", "O", "O", "O", "O", "O", "O", "O", "O", "O", "O", "O", "O", "O", "O", "O", "Hf", "Hf", "Hf", "Hf", "Hf", "Hf", "Hf", "Hf", "O", "O", "O", "O", "O", "O", "O", "O", "O", "O", "O", "O", "O", "O", "O", "O", "Hf", "Hf", "Hf", "Hf", "Hf", "Hf", "Hf", "Hf", "O", "O", "O", "O", "O", "O", "O", "O", "O", "O", "O", "O", "O", "O", "O", "O", "Hf", "Hf", "Hf", "Hf", "Hf", "Hf", "Hf", "Hf", "O", "O", "O", "O", "O", "O", "O", "O", "Cl", "H"], "positions": [[4.043, 3.686, 2.0], [4.043, 8.87, 2.0], [9.132, 3.686, 2.0], [9.132, 8.87, 2.0], [1.29, 1.035, 2.263], [1.29, 6.219, 2.263], [6.38, 1.035, 2.263], [6.38, 6.219, 2.263], [2.806, 4.949, 2.895], [2.806, 10.134, 2.895], [7.896, 4.949, 2.895], [7.896, 10.134, 2.895], [0.106, 2.399, 3.099], [0.106, 7.583, 3.099], [5.196, 2.399, 3.099], [5.196, 7.583, 3.099], [1.55, 3.67, 3.667], [1.55, 8.854, 3.667], [6.64, 3.67, 3.667], [6.64, 8.854, 3.667], [3.633, 1.3, 3.998], [3.633, 6.484, 3.998], [8.723, 1.3, 3.998], [8.723, 6.484, 3.998], [3.913, 3.973, 4.6], [3.924, 9.16, 4.561], [9.0, 3.981, 4.604], [9.008, 9.162, 4.574], [0.869, 1.606, 4.996], [0.861, 6.787, 4.986], [5.959, 1.601, 4.994], [5.96, 6.78, 4.978], [2.46, 2.817, 5.477], [2.482, 7.977, 5.444], [7.544, 2.818, 5.47], [7.569, 7.979, 5.449], [4.742, 0.224, 5.811], [4.753, 5.42, 5.819], [9.838, 0.23, 5.816], [9.838, 5.424, 5.828], [1.217, 4.168, 6.303], [1.231, 9.347, 6.279], [6.314, 4.166, 6.312], [6.314, 9.337, 6.288], [3.173, 1.283, 6.737], [3.176, 6.444, 6.674], [8.275, 1.31, 6.724], [8.282, 6.476, 6.706], [3.553, 3.801, 7.206], [3.621, 9.005, 7.093], [8.646, 3.836, 7.21], [8.702, 9.027, 7.125], [0.426, 0.987, 7.68], [0.48, 6.208, 7.665], [5.51, 0.973, 7.675], [5.578, 6.206, 7.631], [2.073, 4.962, 8.086], [2.083, 10.11, 8.055], [7.123, 4.958, 8.108], [7.155, 10.119, 8.056], [4.26, 2.31, 8.522], [4.444, 7.667, 8.467], [9.385, 2.372, 8.473], [9.503, 7.649, 8.463], [0.693, 3.686, 8.952], [0.902, 8.796, 8.962], [5.77, 3.658, 8.948], [6.031, 8.79, 9.009], [2.639, 1.25, 9.387], [2.954, 6.464, 9.277], [7.798, 1.278, 9.342], [7.983, 6.507, 9.323], [3.059, 3.943, 9.861], [3.347, 9.08, 9.658], [8.136, 3.929, 9.873], [8.366, 9.146, 9.724], [4.992, 1.564, 10.356], [5.351, 6.772, 10.308], [-0.013, 1.581, 10.399], [0.148, 6.867, 10.371], [1.464, 2.915, 10.814], [1.923, 7.845, 10.701], [6.458, 2.852, 10.796], [7.04, 7.822, 10.778], [3.395, 0.315, 11.143], [4.086, 5.398, 10.938], [8.682, 0.435, 11.011], [9.147, 5.373, 10.946], [0.351, 4.219, 11.748], [1.894, 9.496, 11.731], [5.419, 4.177, 11.753], [8.194, 9.137, 12.167], [2.6, 1.87, 12.008], [2.845, 6.521, 11.893], [7.594, 1.693, 11.953], [7.824, 6.396, 11.917], [5.244, -1.08, 12.245], [7.99, 9.119, 13.11]], "held_atoms": [0, 1, 2, 3, 4, 5, 6, 7, 8, 9, 10, 11, 12, 13, 14, 15, 16, 17, 18, 19, 20, 21, 22, 23], "kicked_atoms": [91, 97], "direction_of_the_kick": [0, 0, 1], "moves_of_over_0.2_Å_by_the_end_of_the_trial_at_7.646_eV": {"O 75": [0.06, -0.12, 0.52], "Hf 86": [0.07, 0.05, 0.22], "O 91": [0.39, 0.83, 3.85], "Cl 96": [0.24, 0.02, -0.07], "H 97": [0.2, 1.4, 3.6]}}, "run_times": ["r²SCAN relaxation in VASP (98 atoms): 577 s on 16 vCPUs (AMD EPYC).", "single point in VASP (r²SCAN), 7 runs (96 to 98 atoms): 141 to 1,193 s each on 16 vCPUs (AMD EPYC, Intel Xeon).", "single points of a free atom or molecule in VASP, in several spin states (r²SCAN), 4 runs (2 atoms): 45 to 108 s each on 16 vCPUs (AMD EPYC, Intel Xeon).", "a leg of a r²SCAN trajectory in VASP, 9 runs (98 atoms): 1,207 to 7,370 s each on 16 vCPUs (AMD EPYC).", "single points in VASP (r²SCAN, r²SCAN+rVV10, PBEsol, RPBE), 2 runs (96 to 98 atoms): 309 to 451 s each on 16 vCPUs (AMD EPYC).", "single points of a free atom or molecule in VASP, in several spin states (r²SCAN, r²SCAN+rVV10, PBEsol, RPBE) (2 atoms): 54 s on 16 vCPUs (AMD EPYC).", "r²SCAN single point in VASP, with Bader's charges by critic2 (98 atoms): 173 s on 16 vCPUs (Intel Xeon).", "single points in VASP (r²SCAN, HSE06), 2 runs (96 to 98 atoms): 698 to 1,494 s each on 16 vCPUs (AMD EPYC, Intel Xeon).", "single points of a free atom or molecule in VASP, in several spin states (r²SCAN, HSE06) (2 atoms): 49 s on 16 vCPUs (AMD EPYC)."]}